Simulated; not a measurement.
{"material": "amorphous Hf₀.₈Sm₀.₂O₁.₉ on GaN", "family": "amorphous insulators on GaN and silicon carbide", "design": {"channel": "GaN", "host": "Hf", "guest": "Sm", "share": 0.2, "nitrogen": 0}, "what": "one cell of amorphous Hf₀.₈Sm₀.₂O₁.₉", "formula": "Hf24Sm6O57", "method": "Quenched from the melt with the learned potential PET-MAD, which also gave the vibrations, and relaxed with its cell in r²SCAN (our DFT code). The gap with vibrations is from one snapshot, so its difference from the gap at rest is noisy. A gap is at Γ. It passes over one filled level for every 20 anions, and up to as many empty ones that are spread over fewer than ten atoms. The optical permittivity is from r²SCAN in VASP.", "check_against_measurements": {"summary": "Barriers for holes were compared with 18 photoemission values from three groups, mostly of simple oxides on GaN. A change of insulator within one group's values was 0.63 eV off, against 1.03 eV for predicting no change, but among the metal oxides alone it was hardly better than predicting no change. Barriers for electrons failed the same check (1.6 eV off, no better than no change), and oxynitrides, the interface's own dipole and the other properties are unchecked.", "properties": {"barrier for holes": {"bar": "missed, with an error in a change of 0.63 eV, where 0.5 was allowed and predicting no change gives 1.03", "least_change_taken_as_resolved": "0.65 eV"}}, "failed": {"barrier for electrons": "an error in a change of 1.63 eV, against a bar of 0.50 and 1.60 for predicting no change"}}, "known_limit": "Against 12 measured cases on GaN and SiC, ten of this method's conduction edges were within about 0.8 eV, as often high as low. MgO's was about 3 eV too low, and that of an oxide of Al and Ti 1.5 eV too high. So a change in the barrier for electrons between insulators was no better than predicting none. Where our DFT code holds a lanthanide's 4f shell in the core, it uses pslibrary's PAW files with an added f projector. That projector was set by agreement with VASP, so a repeat in VASP isn't wholly independent.", "caveats": ["The learned potential treated Sm as Y. DFT has Sm with its 4f shell in the core, so the edges leave out any 4f levels.", "By our own rule, a cell is partly crystallised if its cations' strongest Bragg peak is over half a perfect crystal's. Glassy ones have 0.15 to 0.4 of it, and some lie between.", "The hybrid's gaps of these glasses can miss those of real films by about 2 eV either way. Silica's is 9.9 eV against a measured 8.9 (Afanas'ev and Stesmans, 2000), and MgO's barriers on GaN are 2.3 eV for holes and 0.1 for electrons, against a measured 1.2 and 2.8 (Supardan and colleagues, 2019)."], "quench_ps": 13.8, "partly_crystallised": false, "density_g_cm3": 8.798, "optical_permittivity_zz": 4.126, "gap_ev": {"r2scan": 4.583, "hse06": 5.672, "dielectric_dependent_pbe0": 6.363, "dielectric_dependent_pbe0_with_vibrations": 6.257}, "cations": {"Hf": {"anions_around": 6.542, "median_bond_angstrom": 2.121}, "Sm": {"anions_around": 7.333, "median_bond_angstrom": 2.411}}, "largest_force_left_ev_angstrom": 0.024, "structure_from_learned_potential": {"lattice_angstrom": [[10.474, 0.0, 0.0], [0.0, 10.474, 0.0], [0.0, 0.0, 10.474]], "sites_fractional": [["O", 0.8971, 0.1237, 0.4034], ["O", 0.4454, 0.4746, 0.0421], ["Hf", 0.8314, 0.9864, 0.5395], ["O", 0.1206, 0.0577, 0.5083], ["Hf", 0.967, 0.3242, 0.6821], ["O", 0.7799, 0.87, 0.393], ["Hf", 0.8187, 0.6939, 0.337], ["O", 0.3967, 0.6225, 0.2316], ["O", 0.8815, 0.386, 0.3071], ["Hf", 0.0701, 0.6303, 0.0436], ["O", 0.424, 0.4605, 0.6102], ["O", 0.9376, 0.496, 0.7474], ["Hf", 0.7569, 0.2758, 0.423], ["O", 0.4741, 0.1736, 0.0572], ["Hf", 0.8244, 0.3056, 0.1307], ["O", 0.7076, 0.9227, 0.8941], ["O", 0.7002, 0.2075, 0.2502], ["O", 0.9217, 0.9839, 0.9721], ["O", 0.1055, 0.1083, 0.8556], ["O", 0.7652, 0.6638, 0.7288], ["O", 0.6751, 0.1066, 0.4991], ["O", 0.2996, 0.1652, 0.3917], ["O", 0.946, 0.4556, 0.0256], ["O", 0.9127, 0.1055, 0.6827], ["O", 0.5829, 0.354, 0.4609], ["Hf", 0.8068, 0.5318, 0.8918], ["Hf", 0.5315, 0.0364, 0.6456], ["Sm", 0.3445, 0.6467, 0.5317], ["Hf", 0.293, 0.9718, 0.4555], ["O", 0.4773, 0.9343, 0.8043], ["O", 0.6623, 0.4264, 0.8234], ["O", 0.6852, 0.906, 0.6469], ["Hf", 0.6279, 0.7738, 0.7841], ["O", 0.8906, 0.6991, 0.1663], ["O", 0.7149, 0.1982, 0.9998], ["O", 0.6944, 0.4488, 0.0673], ["Sm", 0.6232, 0.0052, 0.3134], ["Hf", 0.111, 0.0108, 0.0294], ["Sm", 0.2981, 0.8049, 0.1744], ["O", 0.4496, 0.6965, 0.7431], ["Hf", 0.3053, 0.8166, 0.829], ["Hf", 0.8046, 0.1057, 0.8589], ["O", 0.6533, 0.6289, 0.2868], ["O", 0.2939, 0.939, 0.9874], ["O", 0.0511, 0.3213, 0.5013], ["O", 0.2606, 0.4816, 0.4175], ["O", 0.1145, 0.8513, 0.8089], ["O", 0.936, 0.6923, 0.9153], ["Hf", 0.5802, 0.3388, 0.6721], ["O", 0.1928, 0.452, 0.0158], ["O", 0.219, 0.1891, 0.045], ["Hf", 0.0772, 0.1688, 0.3551], ["O", 0.4818, 0.9503, 0.4785], ["O", 0.0949, 0.8224, 0.0938], ["Hf", 0.3344, 0.1585, 0.1903], ["O", 0.6424, 0.16, 0.7564], ["O", 0.4441, 0.3317, 0.8235], ["O", 0.2673, 0.7995, 0.3919], ["O", 0.977, 0.1941, 0.1052], ["O", 0.165, 0.0368, 0.2332], ["O", 0.1316, 0.5842, 0.2239], ["O", 0.4092, 0.3306, 0.257], ["O", 0.6899, 0.682, 0.9659], ["Hf", 0.0942, 0.0017, 0.6968], ["O", 0.6928, 0.9069, 0.1448], ["Sm", 0.3027, 0.4894, 0.8153], ["O", 0.9493, 0.6092, 0.4534], ["Hf", 0.3908, 0.3311, 0.4565], ["O", 0.4732, 0.7716, 0.0454], ["Sm", 0.9953, 0.6909, 0.697], ["O", 0.4255, 0.9865, 0.2247], ["O", 0.2387, 0.6705, 0.9431], ["O", 0.4414, 0.202, 0.6005], ["O", 0.906, 0.2728, 0.8626], ["Hf", 0.8248, 0.8296, 0.0307], ["Hf", 0.0603, 0.4708, 0.3739], ["Sm", 0.5253, 0.9743, 0.0105], ["Hf", 0.0833, 0.2986, 0.9597], ["O", 0.9693, 0.8733, 0.6052], ["Hf", 0.5566, 0.3268, 0.9739], ["O", 0.2828, 0.9356, 0.6479], ["O", 0.1462, 0.3273, 0.2595], ["O", 0.7833, 0.3348, 0.6067], ["O", 0.2037, 0.6367, 0.6738], ["Hf", 0.2936, 0.4686, 0.1859], ["O", 0.142, 0.3522, 0.7792], ["Hf", 0.5621, 0.6158, 0.1179]]}, "structure_after_r2scan": {"lattice_angstrom": [[10.442, -0.012, 0.232], [-0.012, 10.531, 0.029], [0.232, 0.029, 10.471]], "sites_fractional": [["O", 0.8964, 0.1189, 0.402], ["O", 0.448, 0.4845, 0.0419], ["Hf", 0.8309, 0.9824, 0.5409], ["O", 0.1196, 0.0491, 0.5038], ["Hf", 0.9659, 0.3211, 0.684], ["O", 0.7911, 0.8661, 0.3939], ["Hf", 0.818, 0.6902, 0.3369], ["O", 0.3937, 0.6198, 0.2459], ["O", 0.8844, 0.3842, 0.3029], ["Hf", 0.0613, 0.6226, 0.0445], ["O", 0.429, 0.4578, 0.6077], ["O", 0.9307, 0.4921, 0.7402], ["Hf", 0.7611, 0.2721, 0.4237], ["O", 0.4721, 0.178, 0.0614], ["Hf", 0.8248, 0.3043, 0.1262], ["O", 0.7156, 0.9186, 0.8929], ["O", 0.7049, 0.2067, 0.2519], ["O", 0.9214, 0.9935, 0.9622], ["O", 0.1124, 0.1155, 0.8491], ["O", 0.7647, 0.6605, 0.7285], ["O", 0.6735, 0.1037, 0.5043], ["O", 0.2938, 0.171, 0.3936], ["O", 0.9474, 0.4546, 0.0191], ["O", 0.912, 0.1075, 0.6818], ["O", 0.5862, 0.3485, 0.4577], ["Hf", 0.803, 0.5315, 0.889], ["Hf", 0.5232, 0.0302, 0.6466], ["Sm", 0.362, 0.6501, 0.5085], ["Hf", 0.3011, 0.9768, 0.449], ["O", 0.4772, 0.9261, 0.8091], ["O", 0.6647, 0.4199, 0.8227], ["O", 0.6811, 0.9028, 0.6469], ["Hf", 0.6307, 0.7715, 0.7895], ["O", 0.8857, 0.6826, 0.1624], ["O", 0.7116, 0.1978, 0.0014], ["O", 0.6948, 0.4483, 0.0686], ["Sm", 0.6269, 0.0035, 0.3133], ["Hf", 0.1057, 0.0186, 0.0256], ["Sm", 0.2772, 0.8028, 0.1742], ["O", 0.4552, 0.6894, 0.7615], ["Hf", 0.303, 0.8172, 0.8245], ["Hf", 0.7998, 0.1055, 0.8563], ["O", 0.6467, 0.6339, 0.2991], ["O", 0.2874, 0.9375, 0.9879], ["O", 0.0446, 0.3176, 0.4979], ["O", 0.2548, 0.4782, 0.4226], ["O", 0.1148, 0.8557, 0.8062], ["O", 0.9389, 0.6865, 0.9092], ["Hf", 0.5806, 0.3308, 0.6721], ["O", 0.1937, 0.4534, 0.0161], ["O", 0.2215, 0.1925, 0.0392], ["Hf", 0.0772, 0.1665, 0.3588], ["O", 0.485, 0.9337, 0.4817], ["O", 0.0613, 0.8311, 0.0876], ["Hf", 0.3269, 0.1654, 0.1898], ["O", 0.6333, 0.1512, 0.7602], ["O", 0.4463, 0.3295, 0.8283], ["O", 0.2564, 0.8069, 0.3965], ["O", 0.9784, 0.1945, 0.0992], ["O", 0.1594, 0.0395, 0.2284], ["O", 0.1328, 0.5889, 0.223], ["O", 0.41, 0.3344, 0.2566], ["O", 0.6899, 0.682, 0.969], ["Hf", 0.0961, 0.0048, 0.6959], ["O", 0.7031, 0.8978, 0.1446], ["Sm", 0.3153, 0.5, 0.8146], ["O", 0.9485, 0.6072, 0.4504], ["Hf", 0.3929, 0.3304, 0.4579], ["O", 0.4734, 0.7745, 0.0655], ["Sm", 0.0045, 0.6884, 0.6882], ["O", 0.4135, 0.9936, 0.239], ["O", 0.234, 0.6804, 0.9533], ["O", 0.4404, 0.1986, 0.5981], ["O", 0.9073, 0.27, 0.8654], ["Hf", 0.8407, 0.8298, 0.0265], ["Hf", 0.0589, 0.4674, 0.372], ["Sm", 0.5272, 0.9762, 0.0129], ["Hf", 0.089, 0.3008, 0.953], ["O", 0.9666, 0.8778, 0.6124], ["Hf", 0.5575, 0.3306, 0.9768], ["O", 0.2933, 0.9559, 0.6497], ["O", 0.1506, 0.326, 0.2556], ["O", 0.7815, 0.3283, 0.6073], ["O", 0.2247, 0.6575, 0.6739], ["Hf", 0.2955, 0.4698, 0.1842], ["O", 0.1406, 0.3623, 0.7721], ["Hf", 0.5639, 0.6209, 0.1275]]}, "run_times": ["r²SCAN and HSE06 on the channel's crystal in our DFT code (4 atoms): 11 s on 16 vCPUs (Intel Xeon).", "melt, quench and vibrations of the glass with PET-MAD, 6 runs (87 atoms): 969 to 1,688 s each on 4 vCPUs (AMD EPYC, Intel Xeon).", "r²SCAN relaxation of the glass in our DFT code, 6 runs (87 atoms): 124 to 703 s each on 16 vCPUs (AMD EPYC, Intel Xeon).", "levels of the glass in our DFT code, once with HSE06 and twice with dielectric-dependent PBE0, 6 runs (87 atoms): 295 to 538 s each on 16 vCPUs (AMD EPYC, Intel Xeon).", "melt and quench of the insulator on the channel with PET-MAD, 10 runs (293 atoms): 997 to 1,511 s each on 16 vCPUs (AMD EPYC, Intel Xeon).", "r²SCAN relaxation of the stack in our DFT code, 10 runs (383 atoms): 609 to 1,025 s each on 16 vCPUs (AMD EPYC, Intel Xeon)."]}